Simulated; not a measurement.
{"formula": "TiRh4Pt4", "space_group": "Cm", "property": "plasma frequency and Fermi velocity", "method": {"name": "r²SCAN", "program": "The DFT code and BoltzTraP2 26.3.1", "known_error": "In our tests on 28 metals, its plasma frequencies missed the measured ones by 13% in the median and were mostly too high, most of all in the magnets Fe and FeSn, at 1.7 and 2.6 times the measured."}, "notes": ["BoltzTraP2 interpolated the bands from 10226 irreducible k-points. The sums over the Fermi surface are at 300 K, without spin–orbit coupling. The plasma frequency is Drude's, unscreened. All electrons are taken to have one mean free path λ, which isn't calculated. Correlations that make electrons heavier are left out."], "values": {"plasma_frequency_eV": 3.79, "rms_fermi_velocity_1e5_m_per_s": 2.83, "resistivity_times_mean_free_path_1e-16_ohm_m2": 10.8, "lowest_plasma_frequency_eV": 3.56, "highest_plasma_frequency_eV": 4.14, "resistivity_times_mean_free_path_along_best_axis_1e-16_ohm_m2": 9.3, "resistivity_times_mean_free_path_along_worst_axis_1e-16_ohm_m2": 12.3}, "structure": {"cell": {"a": 8.679, "b": 3.867, "c": 8.198, "beta": 108.34}, "sites": [["Ti", "2a", 0, 0, 0], ["Rh", "2a", 0.0012, 0, 0.3282], ["Rh", "2a", 0.3351, 0, 0.4468], ["Rh", "2a", 0.6588, 0, 0.5462], ["Rh", "2a", 0.6637, 0, 0.8831], ["Pt", "2a", 0.3314, 0, 0.1088], ["Pt", "2a", 0.3345, 0, 0.7787], ["Pt", "2a", 0.6636, 0, 0.2194], ["Pt", "2a", 0.9984, 0, 0.6677]], "relaxed_in": "r²SCAN", "starting_structure": "a calculated one from the Alexandria database"}, "ground_state": {"method": "r²SCAN", "program": "dft", "energy_above_hull_meV_per_atom": 39, "magnetic_order": "none"}, "notes_on_the_results": {"notes": ["The plasma frequency is 4.14 eV at 20° from c, 3.65 along b and 3.56 at 20° from the normal to the bc plane, with a root mean square of 3.79. On their own k-mesh, these sums have 0.99 states per eV and atom at the Fermi level.", "The resistivity times λ is 9.30 × 10⁻¹⁶ Ω m² at 15° from [10−1], 11.2 along b and 12.3 at 12° from [101], with a harmonic mean of 10.8."]}, "run_times": {"this_property": ["r²SCAN single point with band energies, 22 runs (9 atoms, 320 k-points): from 12 s (bands at 164 k-points) to 62 s (bands at 1,022 k-points) on 16 vCPUs, summing to 13 min.", "BoltzTraP2, band interpolation and Boltzmann transport, 3 runs (9 atoms): from 4 s (9 bands, 164 irreducible k-points) to 8 s (10 bands, 1,214 irreducible k-points) on 4 vCPUs (Intel Xeon), summing to 16 s.", "BoltzTraP2, band interpolation and Boltzmann transport, 2 runs (9 atoms, 10 bands): 30 s (3,588 irreducible k-points) and 5.0 min (10,226 irreducible k-points) on 32 vCPUs (AMD EPYC).", "Together these used 6.5 vCPU-hours."]}}